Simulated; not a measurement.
{"material": "amorphous Zr₀.₉Ga₀.₁O₁.₉₅ on GaN", "family": "amorphous insulators on GaN and silicon carbide", "design": {"channel": "GaN", "host": "Zr", "guest": "Ga", "share": 0.1, "nitrogen": 0}, "what": "one cell of amorphous Zr₀.₉Ga₀.₁O₁.₉₅", "formula": "Ga4Zr31O68", "method": "Quenched from the melt with the learned potential PET-MAD, which also gave the vibrations, and relaxed with its cell in r²SCAN (our DFT code). The gap with vibrations is from one snapshot, so its difference from the gap at rest is noisy. A gap is at Γ. It passes over one filled level for every 20 anions, and up to as many empty ones that are spread over fewer than ten atoms. The optical permittivity is from r²SCAN in VASP.", "check_against_measurements": {"summary": "Barriers for holes were compared with 18 photoemission values from three groups, mostly of simple oxides on GaN. A change of insulator within one group's values was 0.63 eV off, against 1.03 eV for predicting no change, but among the metal oxides alone it was hardly better than predicting no change. Barriers for electrons failed the same check (1.6 eV off, no better than no change), and oxynitrides, the interface's own dipole and the other properties are unchecked.", "properties": {"barrier for holes": {"bar": "missed, with an error in a change of 0.63 eV, where 0.5 was allowed and predicting no change gives 1.03", "least_change_taken_as_resolved": "0.65 eV"}}, "failed": {"barrier for electrons": "an error in a change of 1.63 eV, against a bar of 0.50 and 1.60 for predicting no change"}}, "known_limit": "Against 12 measured cases on GaN and SiC, ten of this method's conduction edges were within about 0.8 eV, as often high as low. MgO's was about 3 eV too low, and that of an oxide of Al and Ti 1.5 eV too high. So a change in the barrier for electrons between insulators was no better than predicting none.", "caveats": ["By our own rule, a cell is partly crystallised if its cations' strongest Bragg peak is over half a perfect crystal's. Glassy ones have 0.15 to 0.4 of it, and some lie between.", "The hybrid's gaps of these glasses can miss those of real films by about 2 eV either way. Silica's is 9.9 eV against a measured 8.9 (Afanas'ev and Stesmans, 2000), and MgO's barriers on GaN are 2.3 eV for holes and 0.1 for electrons, against a measured 1.2 and 2.8 (Supardan and colleagues, 2019)."], "quench_ps": 14.1, "partly_crystallised": false, "density_g_cm3": 5.293, "optical_permittivity_zz": 4.424, "gap_ev": {"r2scan": 4.223, "hse06": 5.32, "dielectric_dependent_pbe0": 5.858, "dielectric_dependent_pbe0_with_vibrations": 5.529}, "cations": {"Ga": {"anions_around": 4.75, "median_bond_angstrom": 1.885}, "Zr": {"anions_around": 6.645, "median_bond_angstrom": 2.123}}, "largest_force_left_ev_angstrom": 0.038, "structure_from_learned_potential": {"lattice_angstrom": [[10.983, 0.0, 0.0], [0.0, 10.983, 0.0], [0.0, 0.0, 10.983]], "sites_fractional": [["O", 0.2898, 0.473, 0.6451], ["Zr", 0.643, 0.575, 0.6123], ["Zr", 0.8083, 0.0676, 0.5131], ["Zr", 0.1263, 0.5765, 0.3137], ["O", 0.2938, 0.5327, 0.8944], ["O", 0.0535, 0.4091, 0.255], ["O", 0.4477, 0.0909, 0.2138], ["Zr", 0.6226, 0.041, 0.2591], ["Zr", 0.6192, 0.0415, 0.9511], ["Zr", 0.0894, 0.3614, 0.076], ["O", 0.2333, 0.5022, 0.1421], ["O", 0.1777, 0.2583, 0.6525], ["Zr", 0.331, 0.6371, 0.5531], ["Zr", 0.9935, 0.9782, 0.2245], ["O", 0.3969, 0.8155, 0.1274], ["O", 0.7777, 0.9569, 0.8739], ["O", 0.7785, 0.4152, 0.2014], ["O", 0.515, 0.8807, 0.3178], ["Zr", 0.4485, 0.465, 0.8115], ["O", 0.9158, 0.2951, 0.0337], ["Zr", 0.5921, 0.8346, 0.4861], ["Ga", 0.6585, 0.6132, 0.9219], ["O", 0.7449, 0.7296, 0.5405], ["O", 0.915, 0.3816, 0.4461], ["O", 0.4876, 0.6779, 0.9416], ["O", 0.2688, 0.7899, 0.9205], ["O", 0.5428, 0.3722, 0.1426], ["Zr", 0.8487, 0.8501, 0.0208], ["O", 0.3348, 0.0296, 0.4039], ["Zr", 0.3139, 0.6558, 0.0555], ["O", 0.0447, 0.8753, 0.0585], ["O", 0.4251, 0.1966, 0.5801], ["Zr", 0.0125, 0.2498, 0.358], ["O", 0.8726, 0.8358, 0.2051], ["O", 0.5456, 0.4152, 0.649], ["O", 0.9093, 0.7493, 0.8813], ["O", 0.9265, 0.9722, 0.636], ["Zr", 0.3953, 0.4379, 0.2408], ["O", 0.1657, 0.9783, 0.5796], ["O", 0.2534, 0.7497, 0.6771], ["O", 0.3538, 0.3135, 0.8127], ["O", 0.9996, 0.8582, 0.4059], ["Zr", 0.0945, 0.8001, 0.5618], ["O", 0.1767, 0.969, 0.2458], ["O", 0.2031, 0.715, 0.2177], ["O", 0.6833, 0.4575, 0.459], ["Ga", 0.4823, 0.2215, 0.109], ["O", 0.4485, 0.3384, 0.3942], ["O", 0.7336, 0.9318, 0.3872], ["Ga", 0.3103, 0.1699, 0.8984], ["O", 0.648, 0.9265, 0.1012], ["O", 0.9767, 0.179, 0.5369], ["Zr", 0.4144, 0.7882, 0.8019], ["O", 0.4687, 0.6299, 0.7082], ["O", 0.6948, 0.9476, 0.6136], ["O", 0.1278, 0.6341, 0.4891], ["O", 0.7973, 0.4859, 0.6878], ["O", 0.1639, 0.2699, 0.9322], ["O", 0.8992, 0.0995, 0.3367], ["Zr", 0.5911, 0.2949, 0.5088], ["O", 0.6758, 0.7045, 0.3059], ["O", 0.6544, 0.1637, 0.1224], ["O", 0.3168, 0.2868, 0.1557], ["O", 0.1949, 0.2401, 0.3985], ["O", 0.2854, 0.4982, 0.3945], ["Zr", 0.2641, 0.1343, 0.2516], ["Zr", 0.7222, 0.3588, 0.0454], ["Zr", 0.1763, 0.4087, 0.8012], ["Zr", 0.318, 0.86, 0.2903], ["O", 0.5121, 0.9286, 0.8586], ["O", 0.7143, 0.7114, 0.046], ["Zr", 0.8421, 0.7602, 0.3679], ["Zr", 0.1692, 0.9428, 0.95], ["O", 0.2569, 0.0692, 0.0371], ["Zr", 0.8148, 0.8382, 0.715], ["O", 0.9521, 0.2308, 0.768], ["Zr", 0.0751, 0.1015, 0.6882], ["O", 0.2916, 0.7845, 0.4463], ["O", 0.0557, 0.4879, 0.936], ["Zr", 0.2997, 0.3288, 0.5276], ["O", 0.885, 0.0361, 0.0782], ["O", 0.0282, 0.4643, 0.703], ["Zr", 0.3459, 0.0254, 0.5848], ["O", 0.472, 0.1606, 0.9542], ["O", 0.5127, 0.6626, 0.4928], ["O", 0.8046, 0.506, 0.9424], ["O", 0.9592, 0.7279, 0.662], ["O", 0.9269, 0.6026, 0.3329], ["O", 0.7238, 0.2009, 0.9081], ["Zr", 0.8971, 0.3421, 0.629], ["O", 0.7467, 0.2271, 0.5996], ["O", 0.4552, 0.5993, 0.1748], ["O", 0.7, 0.6844, 0.7706], ["Zr", 0.8955, 0.1469, 0.9276], ["Zr", 0.5745, 0.7517, 0.1631], ["Ga", 0.8122, 0.4758, 0.3475], ["O", 0.5893, 0.453, 0.9236], ["O", 0.2636, 0.0523, 0.7792], ["O", 0.0811, 0.1777, 0.1939], ["O", 0.6472, 0.1486, 0.4069], ["O", 0.4587, 0.8867, 0.6146], ["O", 0.0327, 0.0268, 0.8566], ["Zr", 0.9198, 0.5713, 0.8183]]}, "structure_after_r2scan": {"lattice_angstrom": [[10.94, -0.192, -0.152], [-0.192, 11.036, 0.083], [-0.152, 0.083, 10.906]], "sites_fractional": [["O", 0.2855, 0.4758, 0.6507], ["Zr", 0.6427, 0.5738, 0.6107], ["Zr", 0.8046, 0.0691, 0.5128], ["Zr", 0.1264, 0.5751, 0.3144], ["O", 0.2968, 0.5273, 0.8981], ["O", 0.0522, 0.4078, 0.2579], ["O", 0.4481, 0.0955, 0.2171], ["Zr", 0.6255, 0.042, 0.2564], ["Zr", 0.6199, 0.045, 0.9454], ["Zr", 0.1026, 0.3572, 0.0824], ["O", 0.2312, 0.4998, 0.1453], ["O", 0.1759, 0.2605, 0.6511], ["Zr", 0.3318, 0.6365, 0.5517], ["Zr", 0.9945, 0.9817, 0.2274], ["O", 0.3927, 0.8167, 0.1217], ["O", 0.7723, 0.9503, 0.8699], ["O", 0.7786, 0.4114, 0.2031], ["O", 0.5154, 0.8818, 0.3132], ["Zr", 0.4447, 0.4658, 0.811], ["O", 0.9204, 0.2981, 0.0383], ["Zr", 0.5891, 0.8348, 0.4852], ["Ga", 0.6644, 0.6129, 0.9223], ["O", 0.7442, 0.7317, 0.5395], ["O", 0.9151, 0.3798, 0.4469], ["O", 0.4906, 0.6832, 0.9479], ["O", 0.2633, 0.7854, 0.9166], ["O", 0.5386, 0.3753, 0.1412], ["Zr", 0.8523, 0.853, 0.0164], ["O", 0.3441, 0.0281, 0.4097], ["Zr", 0.3091, 0.654, 0.0539], ["O", 0.0456, 0.8778, 0.0642], ["O", 0.4294, 0.1924, 0.5878], ["Zr", 0.0136, 0.25, 0.3617], ["O", 0.8657, 0.8429, 0.2042], ["O", 0.5297, 0.4175, 0.638], ["O", 0.9132, 0.7508, 0.8807], ["O", 0.9251, 0.9736, 0.6339], ["Zr", 0.397, 0.4369, 0.2421], ["O", 0.1647, 0.9771, 0.5779], ["O", 0.2553, 0.7503, 0.6741], ["O", 0.3501, 0.3121, 0.8107], ["O", 0.9996, 0.8577, 0.4038], ["Zr", 0.0972, 0.796, 0.5594], ["O", 0.1788, 0.9724, 0.2528], ["O", 0.2004, 0.7123, 0.2125], ["O", 0.6839, 0.4552, 0.4598], ["Ga", 0.4819, 0.2228, 0.1086], ["O", 0.4442, 0.3276, 0.3915], ["O", 0.7328, 0.9327, 0.3866], ["Ga", 0.3082, 0.1685, 0.8992], ["O", 0.6409, 0.9319, 0.097], ["O", 0.9721, 0.181, 0.5389], ["Zr", 0.4133, 0.7865, 0.8022], ["O", 0.4681, 0.6314, 0.7096], ["O", 0.6932, 0.9459, 0.613], ["O", 0.129, 0.6313, 0.4894], ["O", 0.7962, 0.4843, 0.6912], ["O", 0.1609, 0.2644, 0.934], ["O", 0.8971, 0.1001, 0.335], ["Zr", 0.5897, 0.2891, 0.5104], ["O", 0.6709, 0.704, 0.2999], ["O", 0.6558, 0.1697, 0.12], ["O", 0.3101, 0.2875, 0.1549], ["O", 0.1977, 0.2393, 0.4074], ["O", 0.2895, 0.4985, 0.3991], ["Zr", 0.2686, 0.1379, 0.2653], ["Zr", 0.7277, 0.3567, 0.0445], ["Zr", 0.1701, 0.4039, 0.8003], ["Zr", 0.3189, 0.8615, 0.2845], ["O", 0.5037, 0.9365, 0.8523], ["O", 0.716, 0.7159, 0.0444], ["Zr", 0.8371, 0.76, 0.3646], ["Zr", 0.1683, 0.9386, 0.9486], ["O", 0.257, 0.0647, 0.0363], ["Zr", 0.817, 0.8373, 0.7138], ["O", 0.9624, 0.2356, 0.7677], ["Zr", 0.0749, 0.0981, 0.6864], ["O", 0.2943, 0.7817, 0.4397], ["O", 0.0599, 0.4837, 0.9352], ["Zr", 0.3077, 0.3306, 0.5395], ["O", 0.8876, 0.0376, 0.0746], ["O", 0.0273, 0.4696, 0.6997], ["Zr", 0.3485, 0.0209, 0.5906], ["O", 0.4723, 0.1613, 0.9537], ["O", 0.5134, 0.6601, 0.4908], ["O", 0.8097, 0.5108, 0.9467], ["O", 0.962, 0.7289, 0.6624], ["O", 0.9247, 0.6052, 0.3335], ["O", 0.7324, 0.1998, 0.9034], ["Zr", 0.895, 0.3441, 0.6301], ["O", 0.7432, 0.2249, 0.6052], ["O", 0.4508, 0.6018, 0.1778], ["O", 0.6999, 0.682, 0.768], ["Zr", 0.9055, 0.154, 0.9289], ["Zr", 0.5709, 0.7545, 0.1531], ["Ga", 0.8126, 0.4745, 0.3492], ["O", 0.5919, 0.454, 0.9203], ["O", 0.2594, 0.0526, 0.7785], ["O", 0.0846, 0.1773, 0.2001], ["O", 0.6475, 0.1498, 0.4052], ["O", 0.4581, 0.8808, 0.6129], ["O", 0.0301, 0.0259, 0.8567], ["Zr", 0.9256, 0.5727, 0.8202]]}, "run_times": ["r²SCAN and HSE06 on the channel's crystal in our DFT code (4 atoms): 11 s on 16 vCPUs (Intel Xeon).", "melt, quench and vibrations of the glass with PET-MAD, 6 runs (103 atoms): 2,707 to 3,228 s each on 4 vCPUs (AMD EPYC).", "r²SCAN relaxation of the glass in our DFT code, 6 runs (103 atoms): 132 to 308 s each on 16 vCPUs (AMD EPYC).", "levels of the glass in our DFT code, once with HSE06 and twice with dielectric-dependent PBE0, 6 runs (103 atoms): 269 to 403 s each on 16 vCPUs (AMD EPYC, Intel Xeon).", "melt and quench of the insulator on the channel with PET-MAD, 10 runs (286 atoms): 1,227 to 2,098 s each on 16 vCPUs (AMD EPYC).", "r²SCAN relaxation of the stack in our DFT code, 10 runs (376 atoms): 314 to 930 s each on 16 vCPUs (Intel Xeon)."]}